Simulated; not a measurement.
{"formula": "LuFe4Ge2", "space_group": "Pnnm", "property": "electric field gradients and quadrupole couplings", "method": {"name": "r²SCAN", "program": "dft", "known_error": "In our tests on 74 crystals, none a known magnet or with a U, 83 quadrupole couplings lay typically 10% from the measured ones, but small ones can be far off, and in four salts with nearly degenerate d orbitals Fe's Mössbauer splittings were mostly 1.6 to 3 times too large."}, "notes": ["The gradients are for atoms at rest. Vzz is the tensor's principal value of largest size. A coupling is the size of eQVzz/h, for the isotope's tabulated quadrupole moment Q (Stone, IAEA, INDC(NDS)-0833, 2021). A site's number counts its element's sites in the structure's order.", "Spin–orbit coupling is left out, which can move the gradients at and beside Lu. In our tests it moved some heavy elements' by next to nothing, and Bi's in Bi₂Se₃ by over half.", "The gradients are those of the magnetic state, whose order, uneven filling of the orbitals or slight distortion can give a site a gradient or an asymmetry that the structure's symmetry forbids. Where it makes a site's atoms differ, the largest is given. An NQR line leaves out the hyperfine field of that order, which would split it.", "The remaining notes are on the crystal's structure and ground state.", "r²SCAN puts the magnetic metals Cr, Fe and Co too low in energy beside many of their compounds, so one that has been made can seem unstable, most of all where that element is among its competing phases.", "r²SCAN can give a metal moments that are too large, or that the real one lacks, and can choose the wrong order."], "caution": "Some of these results are doubtful; see the notes after them.", "values": {"sites": {"Lu": {"Vzz_1e21_V_per_m2": -8.97, "asymmetry": 0.41, "isotope": "175Lu", "quadrupole_coupling_size_MHz": 757, "highest_NQR_line_MHz": 159}, "Fe1": {"Vzz_1e21_V_per_m2": 2.07, "asymmetry": 0.5}, "Fe2": {"Vzz_1e21_V_per_m2": 3.87, "asymmetry": 0.15}, "Ge": {"Vzz_1e21_V_per_m2": 2.33, "asymmetry": 0.57, "Vzz_axis": "at 70° to its shortest bond (to Fe)", "isotope": "73Ge", "quadrupole_coupling_size_MHz": 11.1, "highest_NQR_line_MHz": 1.79}}}, "structure": {"cell": {"a": 6.634, "b": 7.613, "c": 4.055}, "sites": [["Lu", "2a", 0, 0, 0], ["Fe", "4g", 0.1406, 0.3756, 0], ["Fe", "4g", 0.4375, 0.1474, 0], ["Ge", "4g", 0.2544, 0.6839, 0]], "relaxed_in": "r²SCAN", "starting_structure": "a calculated one from the Materials Project"}, "ground_state": {"method": "r²SCAN", "program": "dft", "energy_above_hull_meV_per_atom": 28, "magnetic_order": "ferromagnetic"}, "notes_on_the_results": {"notes": ["By Löwdin's projections, Ge's p orbital along the axis of Vzz holds 1.15 electrons, and the two across it 1.14 each on average. These counts move charge from anions to cations, so they compare only between sites with like neighbours, and to about 0.03 electron. In our tests an imbalance of under 0.2 electron followed the gradient poorly.", "At Lu, Fe1 and Fe2, a coarser mesh of k-points may change the gradient by up to a quarter, or by 0.04 × 10²¹ V/m² where it is small."]}, "run_times": {"this_property": ["r²SCAN single point with electric field gradients, 2 runs (14 atoms, spin-polarised): 65 s (450 k-points) and 2.0 min (896 k-points) on 16 vCPUs (AMD EPYC).", "r²SCAN single point (14 atoms, 448 k-points, spin-polarised): 84 s on 16 vCPUs (AMD EPYC).", "Together these used 73 vCPU-minutes."]}}